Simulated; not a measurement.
{"formula": "Pb2NbO2(SeO3)2Cl", "space_group": "P2_1", "property": "relaxed structure and ground state", "method": {"name": "HSEsol", "program": "dft", "in_general": "The crystal is relaxed with density functional theory in a plane-wave PAW code, using HSEsol, a hybrid of PBEsol with a quarter of exact exchange at short range, with spin. DFT starts from a learned potential's guess (PET-MAD or PET-OMat) where that lies near the starting structure, and from the starting structure too where the guess goes far. A few collinear magnetic orders are tried wherever a moment survives, and the relaxation keeps the starting symmetry unless such an order lowers it. All this is at 0 K, for perfectly ordered crystals, without zero-point energy, spin–orbit coupling, a Hubbard U or long-range dispersion forces. Here r²SCAN relaxes each crystal first and searches its magnetic orders. HSEsol then relaxes it again on a coarser k-mesh, and its energy is corrected to the usual mesh by the change that r²SCAN shows between the two. In HSE06, where we tested it, that leaves an error of about 2 meV per atom in an insulator, and up to 20 in a metal. Where both functionals give a crystal no moments and a gap of over 0.15 eV, and r²SCAN shows that the coarser mesh displaces its structure, that is corrected in the same way.", "caveats": ["Spin–orbit coupling, which is left out, may narrow this gap. In our tests on 186 insulators with lead, pooled over methods from PBE and r²SCAN to hybrids and G₀W₀, it took 0.3 eV off the gap in the median, and up to 1.4.", "HSEsol keeps HSE06's screening length, which HSE06's authors chose partly by its agreement with 13 solids' measured band gaps, and this crystal may have been among them."]}, "structure": {"cell": {"a": 8.599, "b": 5.376, "c": 10.692, "beta": 112.37}, "sites": [["Pb", "2a", 0.1837, 0, 0.2044], ["Pb", "2a", 0.3145, 0.4498, 0.5213], ["Nb", "2a", 0.3426, 0.4437, 0.93], ["Se", "2a", 0.1164, 0.9437, 0.7917], ["Se", "2a", 0.4829, 0.4412, 0.2705], ["Cl", "2a", 0.1494, 0.9297, 0.4564], ["O", "2a", 0.0895, 0.3954, 0.2673], ["O", "2a", 0.1281, 0.2154, 0.8775], ["O", "2a", 0.1771, 0.7321, 0.9217], ["O", "2a", 0.3187, 0.3769, 0.1256], ["O", "2a", 0.331, 0.5076, 0.7654], ["O", "2a", 0.4203, 0.6928, 0.3327], ["O", "2a", 0.4375, 0.2177, 0.366], ["O", "2a", 0.4694, 0.1377, 0.9612]], "relaxed_in": "HSEsol", "starting_structure": "a measured one from the Crystallography Open Database", "before_relaxation": {"space_group": "P2_1", "cell": {"a": 8.511, "b": 5.415, "c": 10.73, "beta": 111.75}, "sites": [["Pb", "2a", 0.1832, 0, 0.1984], ["Pb", "2a", 0.3039, 0.458, 0.5168], ["Nb", "2a", 0.341, 0.4547, 0.9334], ["Se", "2a", 0.1165, 0.9561, 0.7982], ["Se", "2a", 0.4852, 0.449, 0.2735], ["Cl", "2a", 0.1339, 0.9346, 0.4528], ["O", "2a", 0.0914, 0.4043, 0.267], ["O", "2a", 0.1236, 0.2253, 0.8846], ["O", "2a", 0.174, 0.7423, 0.9293], ["O", "2a", 0.3194, 0.3875, 0.1291], ["O", "2a", 0.3281, 0.5164, 0.7678], ["O", "2a", 0.4209, 0.701, 0.3358], ["O", "2a", 0.44, 0.2256, 0.3682], ["O", "2a", 0.4679, 0.1475, 0.9633]]}}, "values": {"volume_Å3_per_atom": 16.33, "density_g_per_cm3": 6.02, "formation_energy_eV_per_atom": -1.492, "band_gap_eV": 3.57, "least_direct_gap_eV": 3.8, "magnetic_order": "none"}, "measured": ["Measured at an unlisted temperature: a = 8.511 Å, b = 5.415 Å, c = 10.730 Å and β = 111.75° (Cao et al., Chemical Communications, 2013; COD 7109946). The relaxed volume is 0.5% smaller. In the measured cell, the relaxed fractional coordinates put every atom within 0.13 Å of its measured place."], "notes_on_the_results": {"notes": ["Relaxed Pb₂NbO₂(SeO₃)₂Cl: space group P2_1, 28 atoms in the primitive cell, 16.33 Å³ per atom, 6.02 g/cm³", "Neighbours: Pb1 has 5 O at 2.46 to 2.92 Å and 1 Cl at 2.84 Å [1 more O at 3.13 Å]. Pb2 has 6 O at 2.47 to 2.83 Å and 2 Cl at 2.90 and 3.09 Å. Nb has 6 O at 1.76 to 2.21 Å [NbO₆ octahedron, uneven bonds, angles 77 to 102°]. Se1 and Se2 have 3 O at 1.66 to 1.72 Å [SeO₃ trigonal pyramid]. Cl has 3 Pb (1 at 2.84, 1 at 2.90 and 1 at 3.09 Å). O1 has 1 Se at 1.66 Å and 2 Pb at 2.46 and 2.68 Å. O2 and O4 have 1 Se at 1.69 to 1.71 Å, 1 Nb at 2.11 to 2.21 Å (Se–O–Nb 119 to 121°) and 1 Pb at 2.63 to 2.92 Å. O3 has 1 Se at 1.72 Å and 1 Nb at 2.08 Å (Se–O–Nb 121°). O5 has 1 Nb at 1.76 Å and 1 Pb at 2.58 Å (Nb–O–Pb 162°). O6 and O7 have 1 Se at 1.68 to 1.72 Å and 3 Pb at 2.47 to 2.83 Å. O8 has 2 Nb at 1.90 and 1.93 Å (150° apart). The shortest Nb–Nb distance is 3.70 Å and Pb–Pb 3.96 Å.", "Formation energy: −1.492 eV per atom, from fcc Pb (space group Fm-3m), bcc Nb (space group Im-3m), trigonal Se (space group P3_121), Cl₂ molecules and O₂ molecules.", "Magnetism: no moments.", "r²SCAN had relaxed the crystal to 16.77 Å³ per atom.", "Band gap (HSEsol): 3.57 eV, indirect, from a point near k = (0.01, 0.42, 0.45) to Γ. The least direct gap is 3.80 eV, at the zone-boundary point k = (0, 0, 0.5). Spin–orbit coupling, which is left out, may narrow this gap. In our tests on 186 insulators with lead, pooled over methods from PBE and r²SCAN to hybrids and G₀W₀, it took 0.3 eV off the gap in the median, and up to 1.4. On this structure r²SCAN's gap is 2.81 eV, and its least direct gap is 2.96 eV. Here k is in the reciprocal axes of the conventional cell."]}, "run_times": {"this_calculation": ["The learned potential PET-MAD, first guess at the structure, which DFT may not use (28 atoms): 14 s on 4 vCPUs (AMD EPYC).", "r²SCAN single point, 2 runs (28 atoms): 20 s (96 k-points) and 30 s (24 k-points, spin-polarised) on 16 vCPUs.", "r²SCAN single point (28 atoms, 12 k-points): 11 s on 4 vCPUs (AMD EPYC).", "r²SCAN relaxation, 3 runs (28 atoms): from 16 s (24 k-points, 6 steps) to 38 s (96 k-points, 2 steps) on 16 vCPUs, summing to 91 s.", "HSEsol relaxation (28 atoms, 12 k-points, 8 steps): 16 min on 16 vCPUs (Intel Xeon).", "r²SCAN single point with band energies, 3 runs (28 atoms, 24 k-points): from 13 s (bands at 15 k-points) to 21 s (bands at 58 k-points) on 16 vCPUs (AMD EPYC), summing to 49 s.", "HSEsol single point with band energies (28 atoms, 30 k-points, bands at 2 k-points): 1.9 min on 32 vCPUs (AMD EPYC).", "Together these used 6.1 vCPU-hours."]}}